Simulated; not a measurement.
{"formula": "Rb2KRuOF5", "space_group": "I4mm", "property": "relaxed structure and formation energy", "method": {"name": "r²SCAN", "program": "dft", "known_error": "On oxides and halides in our tests, it missed measured formation enthalpies by 0.07 eV per atom and volumes by 1% on average. Its competing phases and elements may have used any of our builds. Put on one zero, their energies agreed within 0.13 meV per atom in nine of ten, but about one magnetic run in fifty ended in another state."}, "notes": ["A learned potential took the relaxation's first steps, and DFT finished it. No distortion of lower symmetry was looked for, except any that an order of spins or orbitals brings, so the crystal may be unstable against one.", "The hull is built from a list of measured and predicted phases of these elements, in the same method. Most of those were relaxed by a learned potential and then loosely by DFT, which in a few left the potential's cell as it was.", "In our tests the cohesive energies of 22 transition metals missed by 0.4 eV per atom on average, and a compound carries its elements' errors in proportion.", "A label such as F1 counts that element's sites, in the structure's order.", "Our list of phases has no other structure of this formula, so none was compared.", "Its gap is called direct or indirect in the zone of the magnetic cell, which is twice as large as the crystal's primitive cell and folds its bands.", "The calculation leaves out spin–orbit coupling, which is strong on Ru, and can change or remove the moments, and with them the order and any gap.", "r²SCAN can choose the wrong magnetic order, or give one to a crystal that really has none."], "caution": "Some of these results are doubtful; see the notes after them.", "structure": {"cell": {"a": 6.333, "c": 8.867}, "sites": [["Rb", "4b", 0, 0.5, 0], ["K", "2a", 0, 0, 0.2475], ["Ru", "2a", 0, 0, 0.7596], ["O", "2a", 0, 0, 0.9592], ["F", "2a", 0, 0, 0.5292], ["F", "8c", 0.2225, 0.2225, 0.7468]], "relaxed_in": "r²SCAN", "before_relaxation": {"source": "a calculated one from the Open Quantum Materials Database", "space_group": "I4mm", "cell": {"a": 6.186, "c": 8.708}, "sites": [["Rb", "4b", 0, 0.5, 0], ["K", "2a", 0, 0, 0.2454], ["Ru", "2a", 0, 0, 0.7559], ["O", "2a", 0, 0, 0.962], ["F", "2a", 0, 0, 0.522], ["F", "8c", 0.2274, 0.2274, 0.7427]]}}, "values": {"formation_energy_eV_per_atom": -2.502, "energy_above_hull_meV_per_atom": 9, "cohesive_energy_eV_per_atom": 4.09, "band_gap_eV": 1.56, "gap_is_direct": true, "least_direct_gap_eV": 1.56, "density_g_per_cm3": 3.94, "volume_Å3_per_atom": 17.78, "magnetic_order": "antiferromagnetic", "kind_of_order_is_decided_in_this_method": true, "net_moment_μB_per_formula_unit": 0.0, "dimensions_of_bonding": 3, "is_polar": true, "nearest_neighbours_Å": {"Ru–O": 1.77, "Ru–F": 2.0, "K–F": 2.49, "Rb–F": 3.14}, "neighbours": {"Rb": "10 F (4 at 3.14 and 6 at 3.18 Å) and 2 O at 3.19 Å [RbF₁₀O₂ cuboctahedron]", "K": "5 F (4 at 2.49 and 1 at 2.50 Å) and 1 O at 2.56 Å [KF₅O octahedron]", "Ru": "1 O at 1.77 Å and 5 F (4 at 2.00 and 1 at 2.04 Å) [RuOF₅ octahedron, uneven bonds, angles 87 to 93°]", "O": "1 Ru at 1.77 Å, 1 K at 2.56 Å and 4 Rb at 3.19 Å", "F1": "1 Ru at 2.04 Å, 1 K at 2.50 Å and 4 Rb at 3.18 Å", "F2": "1 Ru at 2.00 Å, 1 K at 2.49 Å and 4 Rb (2 at 3.14 and 2 at 3.18 Å)"}, "shortest_distances_of_other_pairs_Å": {"Rb–Ru": 3.82, "Rb–K": 3.85}, "lowest_mixture_of_other_formulas": [{"formula": "Rb2RuF6", "space_group": "P-3m1", "share_of_atoms": 0.45, "formation_energy_eV_per_atom": -2.604, "structure_is_from": "OQMD"}, {"formula": "KF", "space_group": "Fm-3m", "share_of_atoms": 0.2, "formation_energy_eV_per_atom": -2.929, "structure_is_from": "the Materials Project"}, {"formula": "RbF", "space_group": "Fm-3m", "share_of_atoms": 0.2, "formation_energy_eV_per_atom": -2.87, "structure_is_from": "the Materials Project"}, {"formula": "RuO2", "space_group": "P4_2/mnm", "share_of_atoms": 0.15, "formation_energy_eV_per_atom": -1.193, "structure_is_from": "the Materials Project"}], "energy_above_that_mixture_meV_per_atom": 9}, "notes_on_the_results": {"notes": ["The formation energy is relative to bcc Rb, bcc K, hcp Ru, O₂ molecules and F₂ molecules.", "Without a U, the gap in r²SCAN of a compound with moments on an open d shell can be several times too narrow."]}, "run_times": {"relaxation_and_ground_state": ["The learned potential PET-MAD, first guess at the structure, which DFT may not use (10 atoms): 12 s on 4 vCPUs (AMD EPYC).", "r²SCAN single point, 8 runs: from 7 s (10 atoms, 75 k-points, light settings) to 31 s (10 atoms, 6×6×6 k-mesh, spin-polarised) on 4 vCPUs (Intel Xeon), summing to 2.6 min.", "r²SCAN single point (20 atoms, 108 k-points, spin-polarised): 13 s on 16 vCPUs (Intel Xeon).", "r²SCAN relaxation (10 atoms, 75 k-points, spin-polarised, 5 steps): 22 s on 4 vCPUs (Intel Xeon).", "r²SCAN single point with band energies, 2 runs (20 atoms, 108 k-points, spin-polarised): 24 s (bands at 13 k-points) and 72 s (bands at 43 k-points) on 16 vCPUs (Intel Xeon).", "Together these used 42 vCPU-minutes."]}}